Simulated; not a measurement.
{"property": "migration barrier of a dopant or an impurity", "host": "CdTe", "host_structure": "zinc-blende", "guest": "As", "defect": "interstitial As", "charge": -1, "unpaired_electrons": 0, "choice_of_charge": "A rough first look in r²SCAN tried the charges +3, +1, 0 and −1. This one was taken as the lowest of those over part of the gap. It needn't be the stable one at a given Fermi level.", "definition": "The highest point of the lowest path that was found on which the guest can travel without end in at least one direction, counted from the defect's lowest form (a form is a relaxed local minimum), at a fixed charge and spin. As for diffusion in equilibrium, the path needn't pass through that form, though a guest that starts there has to get out of it first. The guest may take a host atom's site while that atom stays beside it (within 3.3 Å for the lowest form, unless the path has a lower one, and about 4.7 Å on the way, or 0.3 Å more in the larger cell). It leaves out the energy to form the defect, and any trapping at others.", "method": "Plane-wave PAW DFT in our DFT code, on the host's r²SCAN lattice, with the supercell fixed and all atoms free. Forms were relaxed from many starts and joined by climbing-image elastic bands, in r²SCAN at 420 eV, in 64 sites with 2×2×2 k-points. The search then went on from its low forms and hops in 128 sites with one mean-value k-point. In all it took 89 relaxations and 70 bands in r²SCAN. r²SCAN's barrier is from single points on the deciding structures, at 520 eV with 2×2×2 k-points. HSE06's adds to each of those the change from r²SCAN to HSE06 in the 64-site cell, where both relaxed the forms and the bands. HSE06 had no search of its own. The barrier has no spin polarisation. Single points at 420 eV, with the searches' k-points, then tested the lowest form and the highest saddle against r²SCAN's triplet and, if that lay under 2.5 eV above, against a start with opposite spins. Warnings about magnetism can come from those. A charged cell has a uniform background, and no correction, which would nearly cancel in a barrier. There is no zero-point, thermal, spin–orbit or added dispersion term.", "known_errors": "Against measured barriers of interstitials, r²SCAN missed 13 in covalent semiconductors, mostly silicon, by 0.11 eV on average (at worst 0.75 too low); 5 of H, Li and He in TiO₂, SnO₂ and In₂O₃ by 0.42 eV on average (at worst 1.15 too low); and 10 loosely measured ones, most in nitrides, by 0.43 eV on average (at worst 1.15 too low). HSE06 did about as well. None was of a halogen or in HfO₂, ZrO₂ or Al₂O₃, and a measured barrier can include trapping or be along a harder direction. The search can miss a lower form or path. A second one, with other random starts and twice the effort, moved 3 of 97 barriers by over 0.1 eV. VASP, on the same structures, came within 0.02 eV of 18 r²SCAN barriers of closed-shell defects in hosts with a gap, on average, and 0.11 at worst.", "migration_barrier_eV": {"r2SCAN": 0.53, "HSE06": 0.6}, "r2SCAN_barrier_is_for_travel": "in all three dimensions", "directions": {"about": "These are r²SCAN's as relaxed, and those by extent count from form A. Directions and planes are in the conventional cell, and stand for their equivalents, which together may span more dimensions than one path does. All but the lowest had a lighter search, and so are upper bounds.", "r2SCAN_barriers_by_extent_of_travel_eV": {"in all three dimensions": 0.49}}, "path": {"about": "Structures and energies here are r²SCAN's as relaxed, before the final single points, and energies count from form A. A letter stands for all of a form's copies by symmetry, and a hop may be taken either way. Up to five of the lowest forms are listed, with those on the path. Other atoms than those named may lie well off their sites. A hop's end can differ from its form's energy, since with few k-points the copies do, and since nearly alike structures count as one form.", "forms": {"A": {"r2SCAN_energy_eV": 0.0, "is": "As between the sites, with a displaced Te atom 2.6 Å from it. Nearest to the guest are 3 Cd at 2.56 to 2.64 Å and 1 Te at 2.61 Å."}, "B": {"r2SCAN_energy_eV": 0.01, "is": "As between the sites, with a displaced Te atom 2.6 Å from it. Nearest to the guest are 1 Te at 2.58 Å and 3 Cd at 2.59 to 2.67 Å."}, "C": {"r2SCAN_energy_eV": 0.09, "is": "As between the sites. Nearest to the guest are 2 Cd at 2.53 to 2.67 Å and 2 Te at 2.76 to 2.92 Å."}, "D": {"r2SCAN_energy_eV": 0.55, "is": "As between the sites. Nearest to the guest are 1 Cd at 2.53 Å, 1 Te at 2.62 Å and 2 Cd at 2.76 to 2.81 Å."}}, "hops": [{"hop": 1, "between": ["C", "A"], "largest_moves": "Cd by 1.9 Å, As by 1.4 Å and Te by 1.1 Å", "r2SCAN_energies_along_it_eV": [0.09, 0.13, 0.29, 0.47, 0.21, 0.0, -0.05], "is_the_highest": true}, {"hop": 2, "between": ["C", "C"], "largest_moves": "Cd by 2.2 Å, Cd by 2.2 Å and As by 1.9 Å", "r2SCAN_energies_along_it_eV": [0.2, 0.2, 0.39, 0.49, 0.39, 0.2, 0.2]}, {"hop": 3, "between": ["C", "C"], "largest_moves": "As by 0.4 Å, Te by 0.3 Å and Te by 0.3 Å", "r2SCAN_energies_along_it_eV": [0.2, 0.19, 0.2, 0.21, 0.21]}, {"hop": 4, "between": ["A", "A"], "largest_moves": "Te by 2.2 Å", "r2SCAN_energies_along_it_eV": [0.0, 0.02, 0.07, 0.11, 0.06, 0.05, 0.0]}], "a_sequence_of_hops_that_repeats": [1, 2, 3, 1, 4], "at_the_highest_saddle": "Nearest to the guest are 1 Cd at 2.54 Å, 1 Te at 2.71 Å and 2 Cd at 2.80 to 2.92 Å."}, "r2SCAN_as_relaxed_by_sites_in_the_supercell_eV": {"64": 0.53, "128": 0.49, "64, for the larger cell's form and saddle": 0.53}, "structures": {"about": "The cells are the host's r²SCAN ones. The atoms are those within 4.5 Å of the guest, in Å from it, as r²SCAN relaxed them. The saddle needn't lie beside the lowest form.", "space_group": "F-43m (216)", "conventional_cell_ang": [[6.557, 0.0, 0.0], [0.0, 6.557, 0.0], [0.0, 0.0, 6.557]], "supercell_ang": [[0.0, 13.115, 13.115], [13.115, 0.0, 13.115], [13.115, 13.115, 0.0]], "lowest_form": ["As 0.00 0.00 0.00", "Cd -0.88 -2.24 0.88", "Te 1.89 -0.28 -1.78", "Cd -1.12 1.10 -2.10", "Cd 2.11 1.12 1.12", "Te -2.62 -0.60 2.61", "Te 0.58 2.86 2.79", "Te -2.79 2.85 -0.58"], "highest_saddle": ["As 0.00 0.00 0.00", "Cd 2.30 0.10 1.07", "Te 0.00 -2.05 -1.77", "Cd -1.04 -2.42 0.92", "Cd -1.53 0.39 -2.46", "Te 0.36 1.97 2.64", "Cd 1.39 2.66 -1.63", "Te -3.10 2.01 -0.70", "Cd -1.39 3.51 1.05", "Te -3.00 -1.26 2.63", "Te 3.84 1.85 -0.57", "Cd -1.31 0.37 4.23", "Te 0.26 1.88 -4.06"]}, "warnings_in_any_run_including_those_set_aside": {"cutoff_below_recommended": "The cutoff of 420 eV is below the recommended 500 eV.", "neb_end_point": "The last end point is at least 0.055 eV higher than another geometry on the same side of the energy maximum, so the barrier from this end point is underestimated.", "lost_moment": "An atom or the cell lost its initial magnetic moment.", "barrier_in_doubt": "The path is highest at an end point, so it has no barrier, to the accuracy of force_tolerance."}, "run_times": ["a first look at one charge, with several r²SCAN relaxations side by side, in our DFT code (65 atoms): 2,722 s on 16 vCPUs (AMD EPYC).", "a stretch of the search, which is many r²SCAN relaxations and elastic bands, in our DFT code, 11 runs (65 to 129 atoms): 987 to 7,227 s each on 16 vCPUs (AMD EPYC).", "r²SCAN single point, in our DFT code, 2 runs (65 atoms): 156 to 170 s each on 16 vCPUs (AMD EPYC).", "r²SCAN single point, at the higher cutoff and on the finer mesh, in our DFT code, 6 runs (129 atoms): 402 to 480 s each on 16 vCPUs (AMD EPYC).", "relaxations in r²SCAN and then in HSE06, in our DFT code, 2 runs (65 atoms): 848 to 991 s each on 16 vCPUs (AMD EPYC).", "elastic bands in r²SCAN and then in HSE06, with their ends' relaxations, in our DFT code, 4 runs (65 atoms): 1,623 to 2,646 s each on 32 vCPUs (AMD EPYC).", "HSE06 single point, in our DFT code (65 atoms): 721 s on 16 vCPUs (AMD EPYC).", "r²SCAN single points that test a closed shell against spin-polarised states, in our DFT code (129 atoms): 871 s on 16 vCPUs (AMD EPYC).", "r²SCAN and HSE06 single points that test a closed shell against spin-polarised states, in our DFT code, 2 runs (65 atoms): 4,317 to 4,914 s each on 16 vCPUs (AMD EPYC)."]}